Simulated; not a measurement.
{"formula": "CaGa2Se4", "space_group": "I422", "property": "point defect", "of": {"defect": "Si on Ga's site"}, "method": {"name": "DD-RSH-CAM supercell at one k-point, with the atoms held where r²SCAN+rVV10 left them after a search in PBEsol, and corrected for its size", "program": "VASP 6.6.1, with our DFT code for the band gap and the permittivities, and pydefect 0.10.1 for the correction", "known_error": "Seventeen donors' levels were 0.19 eV from measured ones on average, but the six deeper than 0.1 eV were 0.4 off and the worst 1.7."}, "notes": ["Charges from +1 to −1 were calculated, in a supercell of 56 atoms whose images lie 12.3 Å apart. There, at one mean-value k-point, away from Γ, VASP relaxed eleven defect structures with PBEsol, and then, with r²SCAN+rVV10, the best at each charge that the defect held. A relaxation stops, often at its first step in the second functional, once it is predicted to gain under 4 meV more in the first or 8 meV in the second, and that gain is counted. One that runs out of steps may have up to 50 meV left. The size correction (after Kumagai and Oba) uses a static permittivity of 11.6 to 18.2 by axis.", "Only the nearest neighbours are listed, so longer bonds may be left out.", "The remaining notes are on the crystal's structure and ground state.", "The gap in r²SCAN+rVV10 is typically 20 to 30% too narrow, by our tests."], "caution": "Some of these results are doubtful; see the notes after them.", "structure": {"cell": {"a": 7.487, "c": 6.196}, "sites": [["Ca", "2a", 0, 0, 0], ["Ga", "4c", 0, 0.5, 0], ["Se", "8j", 0.1749, 0.6749, 0.25]], "relaxed_in": "r²SCAN+rVV10", "starting_structure": "a calculated one from the Alexandria database"}, "values": {"host_band_gap_eV": 3.12, "stable_charges": null, "transition_levels": [{"charges": "+1/-1", "above_valence_band_eV": null, "below_conduction_band_eV": null}]}, "ground_state": {"method": "r²SCAN+rVV10", "program": "our DFT code", "energy_above_hull_meV_per_atom": 34, "magnetic_order": "none"}, "notes_on_the_results": {"notes": ["VASP then ran DD-RSH-CAM on two of the defect's structures and on the perfect cell, with the atoms held. Those are the states that were stable in r²SCAN or might become so, and the hybrid hasn't tested any other charge. The valence-band top is the perfect cell's highest level, moved by r²SCAN's step from its k-point to the true top, and the gap of 3.1 eV is DD-RSH-CAM's by our DFT code. DD-RSH-CAM's share of exact exchange falls from 100% at short range to 16% at long range, which is the inverse of the crystal's electronic permittivity, and is half way between at 0.4 Å.", "As the Fermi level rises through the gap, the defect's charge seems to go from +1 to −1. (+1/−1) isn't settled: at a charge of 0, the search for a trapped electron found only one that has at most a quarter of its orbital on any one atom, and whose depth this method can't give. Whatever that state's energy, the charges +1 and −1 cross 2.77 eV above the valence-band top and 0.35 eV below the conduction-band bottom, so the donor level is at least that deep. The charge of −1 may not be stable at all, since the state at a charge of 0 may lie lower.", "Counting from the valence-band top, the study from r²SCAN+rVV10's energies, in HSE06's gap of 2.6 eV, has (+1/−1) unsettled at 2.37 eV.", "At a charge of +1, it has 4 Se at 2.29 Å, where Ga had 4 Se at 2.41 Å. At a charge of −1, it has 4 Se at 2.44 to 2.65 Å, where Ga had 4 Se at 2.41 Å, and lies 0.5 Å off the site.", "The remaining notes are on the crystal's structure and ground state.", "The crystal lies 34 meV per atom above another structure of this formula, a measured one (COD 1537523) in space group Fddd."]}, "run_times": {"this_property": ["Our DFT code, r²SCAN DFPT permittivity and Born charges with their ground state (7 atoms, 5×5×5 k-mesh, further k-points of its own for the field's response): 17 s on 16 vCPUs (Intel Xeon).", "Our DFT code, RPA@r²SCAN dielectric matrix at one q-point with its ground state (7 atoms, 4 k-points, 724 empty bands, 150 eV screening cutoff): 21 s on 16 vCPUs (Intel Xeon).", "Our DFT code, DD-RSH-CAM single point (7 atoms, 45 k-points): 21 s on 16 vCPUs (Intel Xeon).", "Our DFT code, DD-RSH-CAM's screened stand-in single point with band energies (7 atoms, 45 k-points, bands at 6 k-points): 63 s on 16 vCPUs (Intel Xeon).", "Our DFT code, r²SCAN single point, 2 runs (7 atoms): 6 s (45 k-points) and 11 s (6×6×6 k-mesh) on 4 vCPUs (AMD EPYC).", "Our DFT code, r²SCAN single point with band energies, 4 runs (7 atoms): from 4 s (5×5×5 k-mesh, bands at 4 k-points) to 14 s (45 k-points, bands at 61 k-points) on 4 vCPUs (AMD EPYC), summing to 35 s.", "Our DFT code, HSE06 single point with band energies (7 atoms, 45 k-points, bands at 6 k-points): 69 s on 16 vCPUs (Intel Xeon).", "Our DFT code, r²SCAN DFPT Γ-point phonons, permittivity and Born charges with their ground state (7 atoms, 5×5×5 k-mesh, further k-points of its own for the field's response): 53 s on 16 vCPUs (Intel Xeon).", "pydefect, finite-size charge corrections, 16 runs: 2 to 4 s each on 4 vCPUs, summing to 49 s.", "Its runs, timed or not, include those on the perfect crystal, and the semilocal search for the defect's structures."]}}